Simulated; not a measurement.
{"formula": "Tl2InSe3", "space_group": "C2/c", "property": "orbital make-up of the electronic states", "method": {"name": "r²SCAN+rVV10, with Löwdin's projections of the states", "program": "our DFT code", "known_error": "In our tests on 61 crystals, our DFT code and VASP agreed within 0.05 eV on a centre and 1 point on a share nine times in ten, but another choice of orbitals often changes a share by 10 to 60% of itself, and typically moves a centre by 0.1 eV, or by 0.3 for an early metal's d and 0.7 for a metal's p."}, "notes": ["Our DFT code projects the states on free atoms' orbitals, made orthogonal by Löwdin's method, and our own script averages over energy, so counts and shares are approximate.", "A shell's centre is the mean energy of the middle 80% of its filled states, over all its element's atoms, and its marks are the means around their 10% and 90% points. Its count includes its share of the bonds, so a formally empty shell has one too.", "Energies are from the Fermi level, and states are counted down to −17 eV. A shell may have gaps between its marks, so its centre is a mean and needn't be a level. Weight in a distant band can pull a mark far out, and the centre too.", "Densities of states are of both spins, and are converged to about 5%, except beside narrow peaks and in dips. Those at the Fermi level are averaged over about 0.1 eV, so beside a steep edge they take in its tail.", "The rest of the states lies in shells that aren't named, such as most elements' outer s, or in no orbital, as between the atoms.", "These states are calculated without spin–orbit coupling, which would split In 5p, Se 4p and Tl 6p."], "values": {"filled_shells": {"Tl 6s": {"electrons_per_atom": 1.7, "centre_eV": -4.76, "lower_mark_eV": -6.6, "upper_mark_eV": -0.6}, "Tl 6p": {"electrons_per_atom": 1.2, "centre_eV": null, "lower_mark_eV": null, "upper_mark_eV": -1.2}, "In 5s": {"electrons_per_atom": 1.0, "centre_eV": -5.88, "lower_mark_eV": -11.3, "upper_mark_eV": -3.1}, "In 5p": {"electrons_per_atom": 1.6, "centre_eV": null, "lower_mark_eV": null, "upper_mark_eV": -1.6}, "Se 4p": {"electrons_per_atom": 4.4, "centre_eV": -2.57, "lower_mark_eV": -5.8, "upper_mark_eV": -0.9}}, "states_at_the_fermi_level_per_eV_per_atom": 0.31, "mean_states_per_eV_per_atom_in_ranges_from_the_fermi_level": {"−1.5 to 0 eV": 0.55, "−0.3 to 0 eV": 0.33, "0 to 0.3 eV": 0.32, "0 to 1.5 eV": 0.14}, "shares_at_the_fermi_level_percent": {"Se 4p": 59, "Tl 6s": 27, "Tl 6p": 7, "In 5p": 2, "In 5s": 1, "the rest": 4}, "states_at_the_fermi_level_per_eV_per_atom_of_its_element": {"Tl 6s": 0.25, "Tl 6p": 0.063, "In 5s": 0.022, "In 5p": 0.045, "Se 4p": 0.37}}, "structure": {"cell": {"a": 13.458, "b": 6.37, "c": 7.99, "beta": 107.27}, "sites": [["Tl", "8f", 0.1722, 0.0033, 0.0857], ["In", "4e", 0, 0.4309, 0.25], ["Se", "4e", 0, 0.0105, 0.25], ["Se", "8f", 0.1406, 0.5003, 0.0706]], "relaxed_in": "r²SCAN+rVV10", "starting_structure": "a calculated one from the Alexandria database"}, "ground_state": {"method": "r²SCAN+rVV10", "program": "our DFT code", "energy_above_hull_meV_per_atom": 65, "magnetic_order": "none"}, "notes_on_the_results": {"notes": ["Part of Tl 6p lies far down, among the s bands, which pull its lower mark down to −13.1 eV, and can pull its centre too, which comes out at −4.60 eV, so neither is given as a value.", "Part of In 5p lies far down, among the s bands, which pull its lower mark down to −13.1 eV, and can pull its centre too, which comes out at −5.67 eV, so neither is given as a value.", "Within 1.5 eV of the Fermi level the density of states, per eV and atom and averaged over about 0.1 eV, is highest (1.03) at −1.25 eV. It stays above half of that from −2.88 to −1.02 eV, which reaches beyond those 1.5 eV. Within 1.5 eV of the Fermi level it is lowest (0.024) at +1.00 eV."]}, "run_times": {"this_property": ["Our DFT code, r²SCAN+rVV10 single point with density of states (12 atoms, 180 k-points, 1,296-point k-mesh for the density of states): 1.8 min on 16 vCPUs (Intel Xeon)."]}}